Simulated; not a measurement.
{"formula": "CaPd2Si2", "space_group": "P4/nmm", "property": "relaxed structure and formation energy", "method": {"name": "r²SCAN", "program": "dft", "known_error": "On alloys and other crystals with few anions or none in our tests, it missed measured formation enthalpies by 0.05 eV per atom and volumes by 1.5% on average. Its competing phases and elements may have used any of our builds. Put on one zero, their energies agreed within 0.13 meV per atom in nine of ten, but about one magnetic run in fifty ended in another state."}, "notes": ["A learned potential took the relaxation's first steps, and DFT finished it. No distortion of lower symmetry was looked for, except any that an order of spins or orbitals brings, so the crystal may be unstable against one.", "The hull is built from a list of measured and predicted phases of these elements, in the same method. Most of those were relaxed by a learned potential and then loosely by DFT, which in a few left the potential's cell as it was.", "In our tests the cohesive energies of 22 transition metals missed by 0.4 eV per atom on average, and a compound carries its elements' errors in proportion.", "The states at the Fermi level are averaged over about 0.1 eV.", "A label such as Pd1 counts that element's sites, in the structure's order.", "The formation energy is relative to fcc Ca, fcc Pd (ferromagnetic in r²SCAN, unlike the real metal; the moments lower that metal by about 10 meV per Pd atom) and diamond Si."], "values": {"formation_energy_eV_per_atom": -0.765, "energy_above_hull_meV_per_atom": 50, "cohesive_energy_eV_per_atom": 4.69, "band_gap_eV": 0.0, "states_at_fermi_level_per_eV_per_atom": 0.42, "unenhanced_sommerfeld_coefficient_mJ_per_K2_per_mol_of_atoms": 0.98, "density_g_per_cm3": 5.88, "volume_Å3_per_atom": 17.44, "magnetic_order": "none", "dimensions_of_bonding": 3, "is_polar": false, "nearest_neighbours_Å": {"Pd–Si": 2.45, "Ca–Pd": 3.17}, "neighbours": {"Ca": "8 Pd (4 at 3.17 and 4 at 3.29 Å) and 8 Si (4 at 3.20 and 4 at 3.24 Å) [1 more Si at 3.84 Å]", "Pd1": "4 Si at 2.45 Å, 4 Pd at 2.94 Å and 4 Ca at 3.29 Å", "Pd2": "5 Si at 2.45 Å and 4 Ca at 3.17 Å", "Si1": "4 Pd at 2.45 Å, 4 Si at 2.94 Å and 4 Ca at 3.24 Å", "Si2": "5 Pd at 2.45 Å and 4 Ca at 3.20 Å [1 more Ca at 3.84 Å]"}, "lowest_mixture_of_other_formulas": [{"formula": "CaPd3Si2", "space_group": "Imm2", "share_of_atoms": 0.6, "formation_energy_eV_per_atom": -0.814, "structure_is_by_analogy": true}, {"formula": "Ca2Pd3Si5", "space_group": "Ibam", "share_of_atoms": 0.25, "formation_energy_eV_per_atom": -0.681, "structure_is_from": "OQMD"}, {"formula": "Ca2PdSi3", "space_group": "P6/mmm", "share_of_atoms": 0.15, "formation_energy_eV_per_atom": -0.733, "structure_is_by_analogy": true}], "energy_above_that_mixture_meV_per_atom": 4}, "structure": {"origin_choice": 2, "cell": {"a": 4.164, "c": 10.062}, "sites": [["Ca", "2c", 0.25, 0.25, 0.2535], ["Pd", "2a", 0.75, 0.25, 0], ["Pd", "2c", 0.25, 0.25, 0.6286], ["Si", "2b", 0.75, 0.25, 0.5], ["Si", "2c", 0.25, 0.25, 0.8719]], "relaxed_in": "r²SCAN", "before_relaxation": {"source": "a calculated one from the Open Quantum Materials Database", "space_group": "P4/nmm", "origin_choice": 2, "cell": {"a": 4.197, "c": 10.014}, "sites": [["Ca", "2c", 0.25, 0.25, 0.2539], ["Pd", "2a", 0.75, 0.25, 0], ["Pd", "2c", 0.25, 0.25, 0.6286], ["Si", "2b", 0.75, 0.25, 0.5], ["Si", "2c", 0.25, 0.25, 0.872]]}}, "notes_on_the_results": {"notes": ["The crystal lies 50 meV per atom above another structure of this formula, one from the Materials Project in space group I4/mmm. That structure has a formation energy of −0.815 eV per atom and 17.3 Å³ per atom, and is listed with 5 atoms in its primitive cell. On its own mesh of k-points, that structure's gap is zero in r²SCAN. The Materials Project or the COD lists a sample in that space group.", "No lower state came from starting with parallel or opposed spins."]}, "run_times": {"relaxation_and_ground_state": ["The learned potential PET-MAD, first guess at the structure, which DFT may not use (10 atoms): 11 s on 4 vCPUs (AMD EPYC).", "r²SCAN single point, 10 runs: from 8 s (10 atoms, 196 k-points, light settings) to 45 s (10 atoms, 196 k-points, spin-polarised, light settings) on 4 vCPUs (Intel Xeon), summing to 2.9 min.", "r²SCAN single point, 2 runs (20 atoms, spin-polarised, light settings): 12 s (108 k-points) and 15 s (100 k-points) on 16 vCPUs.", "r²SCAN relaxation, 2 runs (10 atoms): 7 s (256 k-points, 6 steps) and 10 s (486 k-points, 5 steps) on 16 vCPUs (AMD EPYC).", "r²SCAN single point with band energies (10 atoms, 256 k-points, bands at 126 k-points): 7 s on 16 vCPUs (Intel Xeon).", "Together these used 26 vCPU-minutes."]}}